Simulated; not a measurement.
{"formula": "Y3FeC3", "space_group": "Cmcm", "property": "plasma frequency and Fermi velocity", "method": {"name": "r²SCAN", "program": "The DFT code and BoltzTraP2 26.3.1", "known_error": "In our tests on 28 metals, its plasma frequencies missed the measured ones by 13% in the median and were mostly too high, most of all in the magnets Fe and FeSn, at 1.7 and 2.6 times the measured."}, "notes": ["BoltzTraP2 interpolated the bands from 164 irreducible k-points. The sums over the Fermi surface are at 300 K, without spin–orbit coupling. The plasma frequency is Drude's, unscreened. All electrons are taken to have one mean free path λ, which isn't calculated. Correlations that make electrons heavier are left out.", "These are the figures of the magnetic order that is given, and can change much with that order.", "The remaining notes are on the crystal's structure and ground state.", "r²SCAN puts the magnetic metals Cr, Fe and Co too low in energy beside many of their compounds, so one that has been made can seem unstable, most of all where that element is among its competing phases.", "r²SCAN can give a metal moments that are too large, or that the real one lacks, and can choose the wrong order."], "structure": {"cell": {"a": 8.47, "b": 10.292, "c": 5.093}, "sites": [["Y", "4c", 0, 0.1083, 0.25], ["Y", "8g", 0.2119, 0.3793, 0.25], ["Fe", "4c", 0, 0.6983, 0.25], ["C", "4c", 0, 0.8755, 0.25], ["C", "8g", 0.1984, 0.6288, 0.25]], "relaxed_in": "r²SCAN", "starting_structure": "a calculated one from the Alexandria database"}, "values": {"plasma_frequency_eV": 2.02, "rms_fermi_velocity_1e5_m_per_s": 2.82, "resistivity_times_mean_free_path_1e-16_ohm_m2": 35.6, "lowest_plasma_frequency_eV": 1.77, "highest_plasma_frequency_eV": 2.42, "resistivity_times_mean_free_path_along_best_axis_1e-16_ohm_m2": 25.8, "resistivity_times_mean_free_path_along_worst_axis_1e-16_ohm_m2": 49.7}, "ground_state": {"method": "r²SCAN", "program": "dft", "energy_above_hull_meV_per_atom": 53, "magnetic_order": "antiferromagnetic"}, "notes_on_the_results": {"notes": ["The plasma frequency is 2.42 eV along a, 1.82 along c and 1.77 along b, with a root mean square of 2.02. On their own k-mesh, these sums have 0.31 states per eV and atom at the Fermi level.", "The resistivity times λ is 25.8 × 10⁻¹⁶ Ω m² along a, 39.3 along b and 49.7 along c, with a harmonic mean of 35.6."]}, "run_times": {"this_property": ["r²SCAN single point with band energies, 3 runs (14 atoms, 384 k-points, spin-polarised): from 30 s (bands at 64 k-points) to 72 s (bands at 320 k-points) on 16 vCPUs (AMD EPYC), summing to 2.4 min.", "BoltzTraP2, band interpolation and Boltzmann transport, 2 runs (14 atoms): 4 s (10 bands, 64 irreducible k-points) and 5 s (12 bands, 164 irreducible k-points) on 4 vCPUs (AMD EPYC).", "Together these used 38 vCPU-minutes."]}}